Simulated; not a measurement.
{"formula": "CaSn2S3", "space_group": "P-3m1", "property": "spin–orbit splittings at the band edges", "method": {"name": "r²SCAN with spin–orbit coupling", "program": "dft", "known_error": "In our tests on 11 semiconductors with no atom heavier than tellurium, r²SCAN's split-off energies were typically 5% under the measured ones (in Carrier and Wei, arXiv:cond-mat/0403409), while its gaps are usually too narrow, and its spin splittings have had only one test against measurement (Sakano et al., arXiv:1205.3005)."}, "notes": ["The bands, and so the gap, were made self-consistent with spin–orbit coupling, with no atom moved.", "The crystal has an inversion, which with time reversal keeps every level twofold, so no band's spins are split."], "caution": "The crystal's structure or ground state is in some doubt; see the notes after the results.", "structure": {"cell": {"a": 4.093, "c": 10.107}, "sites": [["Ca", "1a", 0, 0, 0], ["Sn", "2d", "1/3", "2/3", 0.3322], ["S", "1b", 0, 0, 0.5], ["S", "2d", "1/3", "2/3", 0.8407]], "relaxed_in": "r²SCAN", "starting_structure": "a calculated one from the Open Quantum Materials Database"}, "values": {"r²SCAN_gap_without_the_coupling_eV": 0.68, "r²SCAN_gap_with_the_coupling_eV": 0.63, "valence_top_at": "Γ", "conduction_bottom_at": "Γ", "valence_spin_splitting_meV": 0, "valence_spin_splitting_coefficient_α_eV_Å": 0, "conduction_spin_splitting_meV": 0, "conduction_spin_splitting_coefficient_α_eV_Å": 0}, "ground_state": {"method": "r²SCAN", "program": "dft", "energy_above_hull_meV_per_atom": 101, "magnetic_order": "none"}, "notes_on_the_results": {"notes": ["Without the coupling, neither edge is a threefold level that lies clear of the other bands, so no split-off energy is given.", "The remaining notes are on the crystal's structure and ground state.", "Another structure of this formula, one from Alexandria in space group I4/mmm, lies 26 meV per atom below the crystal.", "At its size, the gap in r²SCAN is typically 20 to 40% too narrow, by our tests, and can be under half the real one."]}, "run_times": {"this_property": ["r²SCAN+SOC single point with band energies (6 atoms, 144 k-points, with a search for the band edges over many further k-points): 12 s on 16 vCPUs (Intel Xeon)."]}}